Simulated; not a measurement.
{"series": "CH2CN* + O* → CHCN* + OH*, on the clean faces of conductors", "what_changes": "the face", "about": "These values are gathered from the members' own records, and the series may have further members that aren't given here. A pair of members is compared in the methods that have both. The methods disagree on it if two put it in opposite orders, each by more than any stated margin, and it's otherwise too close to tell if one is within that margin. Signs are counted likewise. A percentage is null where the mean size is within the margin. Agreement between methods doesn't show that they're right.", "quantities": [{"quantity": "the reaction's energy, in eV", "methods_and_checks": ["Plane-wave PAW DFT. rev-vdW-DF2 made the structures and vibrations, from starts that learned potentials proposed, and r²SCAN+rVV10, optB88-vdW and RPBE are single points on those structures. optB88-vdW is close kin to rev-vdW-DF2, so their agreement shows little, and RPBE has no dispersion, so it binds large fragments too weakly. A star marks what is adsorbed. Each fragment is alone in its cell on a clean face, where a film that grows is crowded and rough. Energies are electronic, with no zero-point energy unless they say so. Against 9 binding energies of H, O and small molecules on Ru, Rh and Ir, derived from measurements, the mean absolute error was 0.33 eV (29% of the mean size) in rev-vdW-DF2, 0.49 (43%) in r²SCAN+rVV10, 0.33 (29%) in optB88-vdW and 0.29 (25%) in RPBE. In rev-vdW-DF2, all of them were too strong. RPBE's error is mostly that of NH₃ and two alkanes, which it binds too weakly or not at all. In rev-vdW-DF2, 7 differences between them of over 0.2 eV (0.61 on average) were 25% off, and 100% had the right sign. So rev-vdW-DF2 missed our pass mark (0.2 eV and 25%, with differences under 50% off and 85% right in sign). Trends between faces are barely tested. No measured case had a halogen, a precursor or a large ligand, or was on Mo or a compound."], "members": [{"member": "Co(0001)", "rev-vdW-DF2": 0.46, "r²SCAN+rVV10": 0.14, "optB88-vdW": 0.51, "RPBE": 0.55}, {"member": "Cu(111)", "rev-vdW-DF2": 0.01, "r²SCAN+rVV10": -0.18, "optB88-vdW": 0.12, "RPBE": 0.25}, {"member": "Mo(110)", "rev-vdW-DF2": 0.84, "r²SCAN+rVV10": 0.81, "optB88-vdW": 0.93, "RPBE": 0.93}, {"member": "Ni(111)", "rev-vdW-DF2": 0.35, "r²SCAN+rVV10": 0.19, "optB88-vdW": 0.36, "RPBE": 0.41}, {"member": "W(110)", "rev-vdW-DF2": 1.02, "r²SCAN+rVV10": 0.96, "optB88-vdW": 1.11, "RPBE": 1.16}], "agreement": {"margin": 0.05, "all methods but RPBE": {"on_each_member's_sign": {"agree": 4, "disagree": 1}, "on_each_pair's_order": {"agree": 9, "disagree": 0, "too_close_to_tell": 1}}, "all methods": {"on_each_member's_sign": {"agree": 4, "disagree": 1}, "on_each_pair's_order": {"agree": 9, "disagree": 0, "too_close_to_tell": 1}}, "r²SCAN+rVV10 against rev-vdW-DF2": {"on_each_member's_sign": {"agree": 4, "disagree": 0, "too_close_to_tell": 1}, "on_each_pair's_order": {"agree": 9, "disagree": 0, "too_close_to_tell": 1}, "mean_difference": -0.152, "mean_absolute_difference_as_percent_of_the_mean_size": 28.4, "mean_absolute_difference_in_changes_between_members_as_percent_of_their_mean_size": 28.3}, "optB88-vdW against rev-vdW-DF2": {"on_each_member's_sign": {"agree": 4, "disagree": 0, "too_close_to_tell": 1}, "on_each_pair's_order": {"agree": 10, "disagree": 0}, "mean_difference": 0.07, "mean_absolute_difference_as_percent_of_the_mean_size": 13.1, "mean_absolute_difference_in_changes_between_members_as_percent_of_their_mean_size": 9.6}, "RPBE against rev-vdW-DF2": {"on_each_member's_sign": {"agree": 4, "disagree": 0, "too_close_to_tell": 1}, "on_each_pair's_order": {"agree": 10, "disagree": 0}, "mean_difference": 0.124, "mean_absolute_difference_as_percent_of_the_mean_size": 23.1, "mean_absolute_difference_in_changes_between_members_as_percent_of_their_mean_size": 16.3}}}, {"quantity": "the barrier, as the rise from the reactants to the highest of them, the top and the products, in eV", "methods_and_checks": ["Plane-wave PAW DFT. rev-vdW-DF2 made the structures and vibrations, from starts that learned potentials proposed, and r²SCAN+rVV10, optB88-vdW and RPBE are single points on those structures. optB88-vdW is close kin to rev-vdW-DF2, so their agreement shows little, and RPBE has no dispersion, so it binds large fragments too weakly. A star marks what is adsorbed. Each fragment is alone in its cell on a clean face, where a film that grows is crowded and rough. Energies are electronic, with no zero-point energy unless they say so. Against 15 barriers of small molecules on Ru, Rh, Ir and NiAl, derived from measurements (three are those of functionals that match molecular beams, one of them RPBE), the mean absolute error was 0.41 eV (46% of the mean size) in rev-vdW-DF2, 0.50 (55%) in r²SCAN+rVV10, 0.35 (39%) in optB88-vdW and 0.16 (18%) in RPBE. On average rev-vdW-DF2 put the 7 from the gas 0.56 eV (77%) too low, the 5 splittings on the surface 0.29 eV (31%) too low and the 3 recombinations 0.28 eV (22%) too high. In rev-vdW-DF2, 29 differences between them of over 0.2 eV (0.87 on average) were 58% off, and 86% had the right sign. So rev-vdW-DF2 missed our pass mark (0.2 eV and 25%, with differences under 50% off and 85% right in sign). RPBE met it. Trends between faces are barely tested. No measured case had a halogen, a precursor or a large ligand, or was on Mo or a silicide."], "members": [{"member": "Co(0001)", "rev-vdW-DF2": 1.21, "r²SCAN+rVV10": 1.05, "optB88-vdW": 1.28, "RPBE": 1.27}, {"member": "Cu(111)", "rev-vdW-DF2": 0.79, "r²SCAN+rVV10": 0.76, "optB88-vdW": 0.9, "RPBE": 0.96}, {"member": "Mo(110)", "rev-vdW-DF2": 1.66, "r²SCAN+rVV10": 1.71, "optB88-vdW": 1.73, "RPBE": 1.71}, {"member": "Ni(111)", "rev-vdW-DF2": 1.35, "r²SCAN+rVV10": 1.2, "optB88-vdW": 1.4, "RPBE": 1.42}, {"member": "W(110)", "rev-vdW-DF2": 1.69, "r²SCAN+rVV10": 1.82, "optB88-vdW": 1.7, "RPBE": 1.76}], "agreement": {"margin": 0.05, "all methods but RPBE": {"on_each_member's_sign": {"agree": 5, "disagree": 0}, "on_each_pair's_order": {"agree": 9, "disagree": 0, "too_close_to_tell": 1}}, "all methods": {"on_each_member's_sign": {"agree": 5, "disagree": 0}, "on_each_pair's_order": {"agree": 9, "disagree": 0, "too_close_to_tell": 1}}, "r²SCAN+rVV10 against rev-vdW-DF2": {"on_each_member's_sign": {"agree": 5, "disagree": 0}, "on_each_pair's_order": {"agree": 9, "disagree": 0, "too_close_to_tell": 1}, "mean_difference": -0.032, "mean_absolute_difference_as_percent_of_the_mean_size": 7.8, "mean_absolute_difference_in_changes_between_members_as_percent_of_their_mean_size": 34.7}, "optB88-vdW against rev-vdW-DF2": {"on_each_member's_sign": {"agree": 5, "disagree": 0}, "on_each_pair's_order": {"agree": 9, "disagree": 0, "too_close_to_tell": 1}, "mean_difference": 0.062, "mean_absolute_difference_as_percent_of_the_mean_size": 4.6, "mean_absolute_difference_in_changes_between_members_as_percent_of_their_mean_size": 9.8}, "RPBE against rev-vdW-DF2": {"on_each_member's_sign": {"agree": 5, "disagree": 0}, "on_each_pair's_order": {"agree": 9, "disagree": 0, "too_close_to_tell": 1}, "mean_difference": 0.084, "mean_absolute_difference_as_percent_of_the_mean_size": 6.3, "mean_absolute_difference_in_changes_between_members_as_percent_of_their_mean_size": 11.1}}}]}